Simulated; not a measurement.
{"title": "AsH₃(g) + Cl* → AsH₂* + HCl(g), at a surface Ga atom on GaSb(110)", "sort": "exchange with a surface group", "process": "epitaxy on GaSb from the vapour, or its doping, pretreatment or contamination", "equation": "AsH₃(g) + Cl* → AsH₂* + HCl(g)", "surface": "GaSb(110): unreconstructed, and the face of cleavage rather than the usual one of growth. It is clean but for the reacting site. The site is two bonded surface atoms (Ga and Sb), of which the first bears Cl and the second H. The step takes place at the first of those two atoms. In the equation, * marks a group on the surface.", "molecules": ["arsine"], "series": [{"series": "exchange with a surface group, as the reaction changes (crystal: GaSb; face: (110); cover of the other sites: none; other atom's group: H; at a surface Ga atom)", "what_changes": "the reaction", "here": "AsH₃(g) + Cl* → AsH₂* + HCl(g)"}, {"series": "exchange with a surface group, as the crystal changes (reaction: AsH₃(g) + Cl* → AsH₂* + HCl(g); face: (110); cover of the other sites: none; other atom's group: H)", "what_changes": "the crystal", "here": "GaSb, at a surface Ga atom"}], "method": {"slab": "The slab has 5 atomic layers, and was built at the bulk's r²SCAN+rVV10 lattice constants. Its lowest layer is held, as is the underside's ending of H. The top's reconstruction and cover were chosen, and weren't tested against others. For this record DFT relaxed all but the 24 held atoms of the slab's 74 (Ga₃₀Sb₃₀H₁₃Cl), in a periodic cell of 12.95 by 12.21 Å at 90° (1.58 nm²) that is 25 Å high.", "dft": "Plane-wave PAW DFT in our DFT code, with a cutoff of 510 eV (around which the plane waves fade out), a 2×2 mesh of k-points shifted from Γ by 0.5 and 0.5 of a step, Gaussian smearing of 0.02 eV and a dipole correction. Each gas is one molecule in a box, at the same cutoff. Structures were converged on r²SCAN+rVV10's own forces, to 0.03 eV/Å unless a doubt says otherwise, by our optimiser, in which a learned potential only chooses the next point. Each energy is then a single point with a search for lower electronic states, magnetic ones included. The values in HSE06-D3(BJ), rev-vdW-DF2, RPBE and ωB97M-V are such single points on r²SCAN+rVV10's structures, and not those methods' own minima or saddles. RPBE has no dispersion term, so can put a state that dispersion binds, as it does a large adsorbed molecule, far too high.", "search": "Paths were searched with the potential PET-MAD (PET-MAD-S 1.6, learned from r²SCAN without spin), with D3(BJ) added. From 3 choices of reacting atoms it relaxed 111 poses with the bonds half made, tried to climb from 4 of them to saddles, and drove the bonds from 10 other starts, and found 10 paths, repeats included. A first search, which drew the gas to the group's own site, gave a higher path. This one drew it to the bare atoms beside that site. 2 of the lowest paths were then tried in DFT. The record gives one that runs downhill from the gas if there is one, and otherwise the lowest, preferring those without side reactions. Each saddle has a negative curvature in DFT, and was followed down on both sides. A lower path, or another reaction altogether, may exist. Any barrier between the gas and the path's start wasn't searched for in DFT.", "zero_point_terms": "They are harmonic, from the vibrations of 13 atoms at and around the reacting bonds, with all the others held. Each is for r²SCAN+rVV10's own states, and needn't suit a method whose value is between others.", "warnings": "The optimiser's points go through the program's interface for dynamics, which can warn of a trajectory's energy whenever the search jumps to an unrelated structure. A real change of electronic state at a given structure shows against its single point, and is then listed as a doubt."}, "known_errors": ["This sort of step hasn't been checked against measurements. Where 17 of our saddles' energies from the gas were set against experiments, mostly for small molecules on silicon and metals, r²SCAN+rVV10 was off by 0.38 eV on average (70% of their mean size), and too low in 16. On the same structures the error was 0.30 eV (55%) in rev-vdW-DF2, 0.28 eV (51%) in RPBE.", "In 94 random steps of this kind, a second search with two to four times the tries found a path more than 0.1 eV lower, or one with no barrier, in 6, where barriers averaged 1.0 eV. Six slower ones hadn't ended, and neither search can find a mechanism that wasn't among its routes.", "On our structures, mostly of non-metals, VASP's single points repeated 133 of r²SCAN+rVV10's barriers to 0.008 eV on average (1% of their mean size), and 159 reaction energies to 0.012 eV (1%). A finer k-mesh moved such values by under 0.01 eV on average (under 1%), and by 0.17 eV at most.", "Energies are electronic ones, extrapolated to no smearing, with no zero-point, thermal or entropy terms and no spin–orbit coupling. They hold for this slab and coverage, and the slab's size wasn't varied for this case."], "reacting_bonds": {"site_and_mechanism": "the molecule's H atom bonds to the surface group's Cl atom, and the rest of the molecule stays on the surface", "bonds_to_form": ["H76–Cl74"], "bonds_to_break": ["As75–H76"], "pairs_that_the_search_drew_together": ["As75–Ga7"], "bonds_free_to_break_or_stay": ["Ga8–Cl74"]}, "outcome": "One saddle was found on the path. The path's largest rise is from the path's start to the products apart.", "values": [{"quantity": "barrier", "definition": "The energy of the saddle less that of the path's start.", "eV": {"r²SCAN+rVV10": 0.84, "HSE06-D3(BJ)": 0.84, "rev-vdW-DF2": 0.72, "RPBE": 0.71, "ωB97M-V": 0.85}, "agreement": "The slab's 4 methods with dispersion span 0.13 eV, or 15% of r²SCAN+rVV10's value.", "zero_point_term_to_add_eV": {"r²SCAN+rVV10": -0.05}}, {"quantity": "saddle's energy from the gas", "definition": "The energy of the saddle less that of the reactants apart. It's negative where the saddle lies below the gas's level.", "eV": {"r²SCAN+rVV10": 0.05, "HSE06-D3(BJ)": -0.17, "rev-vdW-DF2": 0.11, "RPBE": 0.59, "ωB97M-V": 0.01}, "agreement": "The slab's 4 methods with dispersion disagree on the sign, and span 0.28 eV. RPBE, without dispersion, has the same sign as r²SCAN+rVV10.", "zero_point_term_to_add_eV": {"r²SCAN+rVV10": 0.01}}, {"quantity": "reverse barrier", "definition": "The energy of the saddle less that of the path's end.", "eV": {"r²SCAN+rVV10": 0.05, "HSE06-D3(BJ)": 0.02, "rev-vdW-DF2": 0.06, "RPBE": 0.05, "ωB97M-V": -0.05}, "agreement": "The slab's 4 methods with dispersion disagree on the sign, and span 0.11 eV.", "zero_point_term_to_add_eV": {"r²SCAN+rVV10": 0.01}}, {"quantity": "largest rise", "definition": "Each method's own largest rise from one state to a later one, between the reactants and the products, among the states that it calculated. In r²SCAN+rVV10 it's from the path's start to the products apart.", "eV": {"r²SCAN+rVV10": 1.35, "HSE06-D3(BJ)": 1.41, "rev-vdW-DF2": 1.12, "RPBE": 0.71, "ωB97M-V": 1.38}, "agreement": "The slab's 4 methods with dispersion span 0.29 eV, or 21% of r²SCAN+rVV10's value.", "zero_point_term_to_add_eV": {"r²SCAN+rVV10": -0.08}}, {"quantity": "adsorption energy", "definition": "The energy of the path's start less that of the reactants apart. It's negative where the gas binds, before it reacts. Only places near the reacting sites were searched.", "eV": {"r²SCAN+rVV10": -0.8, "HSE06-D3(BJ)": -1.01, "rev-vdW-DF2": -0.61, "RPBE": -0.13, "ωB97M-V": -0.84}, "agreement": "The slab's 4 methods with dispersion agree on the sign, and span 0.40 eV, or 50% of r²SCAN+rVV10's value. RPBE, without dispersion, has the same sign as r²SCAN+rVV10.", "zero_point_term_to_add_eV": {"r²SCAN+rVV10": 0.06}}, {"quantity": "reaction energy", "definition": "The energy of the products apart less that of the reactants apart. It's negative where the step releases energy. The surface after was relaxed from this path's end, and may not be in its lowest form.", "eV": {"r²SCAN+rVV10": 0.55, "HSE06-D3(BJ)": 0.41, "rev-vdW-DF2": 0.51, "RPBE": 0.57, "ωB97M-V": 0.54}, "agreement": "The slab's 4 methods with dispersion agree on the sign, and span 0.14 eV, or 25% of r²SCAN+rVV10's value. RPBE, without dispersion, has the same sign as r²SCAN+rVV10.", "zero_point_term_to_add_eV": {"r²SCAN+rVV10": -0.02}}, {"quantity": "reaction energy before anything leaves", "definition": "The energy of the path's end less that of the reactants apart.", "eV": {"r²SCAN+rVV10": -0.01, "HSE06-D3(BJ)": -0.19, "rev-vdW-DF2": 0.05, "RPBE": 0.54, "ωB97M-V": 0.06}, "agreement": "The slab's 4 methods with dispersion disagree on the sign, and span 0.25 eV.", "zero_point_term_to_add_eV": {"r²SCAN+rVV10": 0.0}}, {"quantity": "desorption energy of what leaves", "definition": "The energy of the products apart less that of the path's end. It includes the surface's relaxation afterwards, and no barrier to it was searched for.", "eV": {"r²SCAN+rVV10": 0.56, "HSE06-D3(BJ)": 0.6, "rev-vdW-DF2": 0.46, "RPBE": 0.03, "ωB97M-V": 0.48}, "agreement": "The slab's 4 methods with dispersion agree on the sign, and span 0.14 eV, or 25% of r²SCAN+rVV10's value.", "zero_point_term_to_add_eV": {"r²SCAN+rVV10": -0.02}}], "rate_constants": {"about": "log₁₀ of rates in s⁻¹ over one saddle at one site, by harmonic transition-state theory. Each takes its method's energies, and r²SCAN+rVV10's quantum vibrations of the atoms that the zero-point terms cover, with those under 50 cm⁻¹ raised to that. The spread is that of the methods with dispersion. It isn't the whole error, since tunnelling, other paths, anharmonic motion and the other atoms' entropy are left out. None is given where a barrier is too low for the theory, or from a molecule that the method binds by under 3kT. They haven't been checked against measurements, and aren't rates of growth or etching.", "tables": [{"of": "From the gas over the saddle. It's for a free site and an ideal gas at 1 Torr, and holds while adsorbed molecules mostly desorb again. None is given where they would mostly fill the site. The products lie above this saddle, so the whole step can be far slower.", "rates": [{"celsius": 400, "log10_per_second": {"r²SCAN+rVV10": 2.3, "HSE06-D3(BJ)": 3.9, "rev-vdW-DF2": 1.8, "RPBE": -1.8, "ωB97M-V": 2.6}, "spread_in_decades": 2.1}, {"celsius": 550, "log10_per_second": {"r²SCAN+rVV10": 2.5, "HSE06-D3(BJ)": 3.9, "rev-vdW-DF2": 2.1, "RPBE": -0.8, "ωB97M-V": 2.8}, "spread_in_decades": 1.8}, {"celsius": 700, "log10_per_second": {"r²SCAN+rVV10": 2.7, "HSE06-D3(BJ)": 3.8, "rev-vdW-DF2": 2.4, "RPBE": -0.1, "ωB97M-V": 2.9}, "spread_in_decades": 1.4}]}, {"of": "From the path's start over the saddle. The molecule can desorb instead, so this doesn't rank gases by how readily they react. The products lie above this saddle, so the whole step can be far slower.", "rates": [{"celsius": 400, "log10_per_second": {"r²SCAN+rVV10": 7.2, "HSE06-D3(BJ)": 7.3, "rev-vdW-DF2": 8.2, "RPBE": null, "ωB97M-V": 7.2}, "spread_in_decades": 1.0}, {"celsius": 550, "log10_per_second": {"r²SCAN+rVV10": 8.4, "HSE06-D3(BJ)": 8.4, "rev-vdW-DF2": 9.1, "RPBE": null, "ωB97M-V": 8.3}, "spread_in_decades": 0.8}, {"celsius": 700, "log10_per_second": {"r²SCAN+rVV10": 9.2, "HSE06-D3(BJ)": 9.2, "rev-vdW-DF2": 9.8, "RPBE": null, "ωB97M-V": 9.1}, "spread_in_decades": 0.7}]}]}, "notes": ["A separate search over sites and conformers found no product of this equation alone that lies more than 0.05 eV below this path's."], "states": {"about": "All of these are r²SCAN+rVV10's, unless a key names another method. An atom's number is its place in the cell, and a bonded neighbour is any atom within about 1.3 times the sum of the covalent radii, which at a saddle can be a mere contact. Energies count from the surface before the step, with any arriving gas far away. An imaginary wavenumber is from DFT's curvature along a direction that the optimiser's model gave, so its size is a lower limit. Stiff vibrations are the harmonic ones above 1300 cm⁻¹, of the atoms around the reacting bonds alone. A slab's gap and edges are those of the whole thin slab at its k-points, surface states and underside included, so they aren't the material's own. Those points omit Γ, so they can overstate even the slab's gap, and serve only to compare states. Where a molecule has no bound empty level, its LUMO is a state of its box. The dipole is the whole cell's, and is positive where its positive end is on top.", "in_order": [{"state": "the surface before the step", "is": "a minimum", "lengths_Å": {"Ga8–Cl74": 2.2}, "stiff_vibrations_per_cm": [1934], "bonded_neighbours_Å": {"Ga7": "Sb6 2.58, Sb19 2.59, Sb4 2.64", "Ga8": "Cl74 2.20, Sb5 2.63, Sb20 2.64, Sb4 2.73", "Cl74": "Ga8 2.20"}, "bader_charges_e": {"Ga7": 0.35, "Ga8": 0.71, "Cl74": -0.64}, "gap_eV": {"r²SCAN+rVV10": 1.38, "HSE06-D3(BJ)": 1.74}, "band_edges_from_the_vacuum_eV": {"r²SCAN+rVV10": {"highest_filled": -5.27, "lowest_empty": -3.89}, "HSE06-D3(BJ)": {"highest_filled": -5.43, "lowest_empty": -3.69}}, "dipole_e_Å": -0.17}, {"state": "the arriving gas", "is": "a molecule of AsH₃", "lengths_Å": {"As75–H76": 1.52}, "stiff_vibrations_per_cm": [2189, 2204, 2204], "bonded_neighbours_Å": {"As75": "H78 1.52, H77 1.52, H76 1.52", "H76": "As75 1.52"}, "bader_charges_e": {"As75": 0.75, "H76": -0.25}, "homo_lumo_gap_eV": {"r²SCAN+rVV10": 6.79, "HSE06-D3(BJ)": 6.85}}, {"state": "the path's start", "is": "a minimum", "energy_eV": -0.8, "lengths_Å": {"H76–Cl74": 2.68, "As75–H76": 1.5, "As75–Ga7": 2.59, "Ga8–Cl74": 2.23}, "stiff_vibrations_per_cm": [1922, 2216, 2248, 2250], "bonded_neighbours_Å": {"Ga7": "As75 2.59, Sb19 2.62, Sb6 2.62, Sb4 2.66", "Ga8": "Cl74 2.23, Sb5 2.63, Sb20 2.64, Sb4 2.71", "Cl74": "Ga8 2.23", "As75": "H76 1.50, H78 1.50, H77 1.50, Ga7 2.59", "H76": "As75 1.50"}, "bader_charges_e": {"Ga7": 0.4, "Ga8": 0.69, "Cl74": -0.66, "As75": 0.7, "H76": -0.15, "sum over the atoms from the gas": 0.15}, "gap_eV": {"r²SCAN+rVV10": 1.43, "HSE06-D3(BJ)": 1.79}, "dipole_e_Å": 0.2}, {"state": "the saddle", "is": "a saddle", "energy_eV": 0.05, "lengths_Å": {"H76–Cl74": 1.31, "As75–H76": 2.85, "As75–Ga7": 2.45, "Ga8–Cl74": 2.74}, "angles_deg": {"As75–H76–Cl74": 132, "Ga8–Cl74–H76": 102}, "imaginary_wavenumber_per_cm": 256, "stiff_vibrations_per_cm": [1929, 2152, 2176, 2553], "bonded_neighbours_Å": {"Ga7": "As75 2.45, Sb6 2.65, Sb19 2.66, Sb4 2.72", "Ga8": "Sb20 2.61, Sb5 2.61, Sb4 2.65, Cl74 2.74", "Cl74": "H76 1.31, Ga8 2.74", "As75": "H78 1.52, H77 1.52, Ga7 2.45", "H76": "Cl74 1.31"}, "bader_charges_e": {"Ga7": 0.44, "Ga8": 0.44, "Cl74": -0.35, "As75": 0.23, "H76": 0.34}, "gap_eV": {"r²SCAN+rVV10": 1.41, "HSE06-D3(BJ)": 1.77}, "dipole_e_Å": 0.06}, {"state": "the path's end", "is": "a minimum", "energy_eV": -0.01, "lengths_Å": {"H76–Cl74": 1.37, "As75–H76": 3.45, "As75–Ga7": 2.46, "Ga8–Cl74": 2.67}, "stiff_vibrations_per_cm": [1777, 1927, 2142, 2168], "bonded_neighbours_Å": {"Ga7": "As75 2.46, Sb6 2.65, Sb19 2.66, Sb4 2.72", "Ga8": "Sb20 2.61, Sb5 2.62, Sb4 2.65, Cl74 2.67", "Cl74": "H76 1.37, Ga8 2.67", "As75": "H78 1.52, H77 1.52, Ga7 2.46", "H76": "Cl74 1.37"}, "bader_charges_e": {"Ga7": 0.45, "Ga8": 0.46, "Cl74": -0.41, "As75": 0.27, "H76": 0.3}, "gap_eV": {"r²SCAN+rVV10": 1.4, "HSE06-D3(BJ)": 1.76}, "dipole_e_Å": 0.0}, {"state": "the surface after the step", "is": "a minimum", "lengths_Å": {"As75–Ga7": 2.45}, "stiff_vibrations_per_cm": [1929, 2138, 2162], "bonded_neighbours_Å": {"Ga7": "As75 2.45, Sb6 2.65, Sb19 2.66, Sb4 2.74", "Ga8": "Sb5 2.59, Sb20 2.60, Sb4 2.64", "As75": "H78 1.52, H77 1.52, Ga7 2.45"}, "bader_charges_e": {"Ga7": 0.45, "Ga8": 0.34, "As75": 0.28}, "gap_eV": {"r²SCAN+rVV10": 1.36, "HSE06-D3(BJ)": 1.71}, "band_edges_from_the_vacuum_eV": {"r²SCAN+rVV10": {"highest_filled": -5.09, "lowest_empty": -3.73}, "HSE06-D3(BJ)": {"highest_filled": -5.24, "lowest_empty": -3.53}}, "dipole_e_Å": -0.01}, {"state": "the leaving gas", "is": "a molecule of HCl", "lengths_Å": {"H76–Cl74": 1.28}, "stiff_vibrations_per_cm": [2969], "bonded_neighbours_Å": {"Cl74": "H76 1.28", "H76": "Cl74 1.28"}, "bader_charges_e": {"Cl74": -0.29, "H76": 0.29}, "homo_lumo_gap_eV": {"r²SCAN+rVV10": 7.77, "HSE06-D3(BJ)": 8.29}}]}, "structures": {"about": "Positions in Å of the reacting groups and the atoms that hold them, with the vacuum along +z. The slab is periodic in its plane, so two bonded atoms may be printed a cell apart. The minima and saddles are r²SCAN+rVV10's.", "the path's start": "Sb4 2.20 4.57 15.83; Sb5 6.49 4.24 16.32; Sb6 -2.18 4.26 16.31; Ga7 -0.15 5.83 15.77; Ga8 4.53 5.96 15.98; Sb19 0.00 7.58 13.83; Sb20 4.33 7.53 13.87; Cl74 4.30 7.24 17.79; As75 0.27 7.15 17.95; H76 1.68 7.60 18.23; H77 0.04 6.30 19.17; H78 -0.51 8.37 18.35", "the saddle": "Sb4 2.09 4.57 15.83; Sb5 6.49 4.26 16.32; Sb6 -2.15 4.26 16.32; Ga7 -0.20 6.02 16.10; Ga8 4.46 5.74 15.65; Sb19 -0.01 7.51 13.91; Sb20 4.32 7.59 13.81; Cl74 4.21 7.31 17.89; As75 0.36 7.29 18.12; H76 3.09 7.95 17.64; H77 -0.08 6.15 19.02; H78 -0.98 7.99 18.21", "the path's end": "Sb4 2.06 4.62 15.86; Sb5 6.45 4.31 16.35; Sb6 -2.17 4.25 16.31; Ga7 -0.24 6.04 16.12; Ga8 4.42 5.83 15.69; Sb19 -0.02 7.50 13.90; Sb20 4.32 7.60 13.78; Cl74 3.95 7.47 17.75; As75 0.04 7.44 18.12; H76 3.20 8.48 17.22; H77 0.35 6.21 18.96; H78 -1.44 7.34 18.44"}, "run_times": ["relaxations with the learned potential PET-MAD and D3(BJ) (74 atoms): 20 s on 8 vCPUs (Intel Xeon).", "search for the step's paths with the learned potential PET-MAD and D3(BJ), 2 runs (78 atoms): 589 to 1,142 s each on 16 vCPUs (AMD EPYC, Intel Xeon).", "r²SCAN+rVV10 relaxation in our DFT code, with the learned potential PET-MAD choosing the steps, 17 runs (74 to 78 atoms): 52 to 332 s each on 16 vCPUs (AMD EPYC, Intel Xeon).", "r²SCAN+rVV10 single point in our DFT code, with a search for lower electronic states, 23 runs (74 to 78 atoms): 99 to 402 s each on 16 vCPUs (AMD EPYC, Intel Xeon, Intel Xeon Platinum 8488C).", "r²SCAN+rVV10 relaxation of a molecule in our DFT code, with the learned potential PET-MAD choosing the steps, 3 runs (2 to 4 atoms): 14 to 26 s each on 8 vCPUs (AMD EPYC, Intel Xeon).", "r²SCAN+rVV10 single point of a molecule in our DFT code, with a search for lower electronic states, 3 runs (2 to 4 atoms): 15 to 19 s each on 8 vCPUs (AMD EPYC, AMD EPYC 9755).", "r²SCAN+rVV10 search for saddles and their ends in our DFT code, with the learned potential PET-MAD choosing the steps, 2 runs (78 atoms): 530 to 2,892 s each on 16 vCPUs (AMD EPYC, Intel Xeon).", "rev-vdW-DF2 single point of a molecule in our DFT code, with a search for lower electronic states, 3 runs (2 to 4 atoms): 11 to 14 s each on 8 vCPUs (AMD EPYC, AMD EPYC 9755).", "RPBE single point of a molecule in our DFT code, with a search for lower electronic states, 3 runs (2 to 4 atoms): 5 to 18 s each on 8 vCPUs (AMD EPYC, Intel Xeon).", "HSE06-D3(BJ) single point of a molecule in our DFT code, with a search for lower electronic states, 3 runs (2 to 4 atoms): 12 to 30 s each on 8 vCPUs (AMD EPYC, Intel Xeon).", "ωB97M-V single point of a molecule in our DFT code, with a search for lower electronic states, 3 runs (2 to 4 atoms): 36 to 72 s each on 8 vCPUs (AMD EPYC, Intel Xeon).", "rev-vdW-DF2 single point in our DFT code, with a search for lower electronic states, 2 runs (74 atoms): 71 to 92 s each on 16 vCPUs (AMD EPYC).", "RPBE single point in our DFT code, with a search for lower electronic states, 2 runs (74 atoms): 142 to 209 s each on 16 vCPUs (Intel Xeon).", "HSE06-D3(BJ) single point in our DFT code, with a search for lower electronic states, 2 runs (74 atoms): 1,069 to 1,734 s each on 16 vCPUs (Intel Xeon).", "a run of our DFT code that needed more memory (74 atoms): 1,260 s on 16 vCPUs (AMD EPYC).", "ωB97M-V single point in our DFT code, with a search for lower electronic states (74 atoms): 81 s on one H100.", "rev-vdW-DF2 single points on 4 structures in our DFT code, with a search for lower electronic states, 2 runs (78 atoms): 597 to 614 s each on 16 vCPUs (AMD EPYC 9755, Intel Xeon).", "RPBE single points on 4 structures in our DFT code, with a search for lower electronic states, 2 runs (78 atoms): 680 to 899 s each on 16 vCPUs (Intel Xeon).", "HSE06-D3(BJ) single points on 4 structures in our DFT code, with a search for lower electronic states, 2 runs (78 atoms): 97 to 98 s each on one H100.", "ωB97M-V single points on 4 structures in our DFT code, with a search for lower electronic states, 2 runs (78 atoms): 283 to 322 s each on one H100.", "r²SCAN+rVV10 force constants by finite differences in our DFT code, 10 runs (74 to 78 atoms): 575 to 4,317 s each on 16 vCPUs (AMD EPYC, AMD EPYC 9755, Intel Xeon, Intel Xeon 6975P-C, Intel Xeon Platinum 8488C).", "r²SCAN+rVV10 force constants by finite differences in our DFT code, 3 runs (2 to 4 atoms): 30 to 51 s each on 8 vCPUs (AMD EPYC, Intel Xeon).", "ωB97M-V single point in our DFT code, with a search for lower electronic states (74 atoms): 3,880 s on 16 vCPUs (AMD EPYC).", "search for the lowest product with the learned potential PET-MAD and D3(BJ) (78 atoms): 129 s on 16 vCPUs (AMD EPYC)."]}